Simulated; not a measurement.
{"formula": "Sr3InGaSi2", "space_group": "Imm2", "property": "relaxed structure and formation energy", "method": {"name": "r²SCAN", "program": "dft", "known_error": "On alloys and other crystals with few anions or none in our tests, it missed measured formation enthalpies by 0.05 eV per atom and volumes by 1.5% on average. Its competing phases and elements may have used any of our builds. Put on one zero, their energies agreed within 0.13 meV per atom in nine of ten, but about one magnetic run in fifty ended in another state."}, "notes": ["A learned potential took the relaxation's first steps, and DFT finished it. No distortion of lower symmetry was looked for, except any that an order of spins or orbitals brings, so the crystal may be unstable against one.", "The hull is built from a list of measured and predicted phases of these elements, in the same method. Most of those were relaxed by a learned potential and then loosely by DFT, which in a few left the potential's cell as it was.", "The states at the Fermi level are averaged over about 0.1 eV.", "A label such as Sr1 counts that element's sites, in the structure's order.", "Our list of phases has no other structure of this formula, so none was compared."], "values": {"formation_energy_eV_per_atom": -0.54, "energy_above_hull_meV_per_atom": 42, "cohesive_energy_eV_per_atom": 3.39, "band_gap_eV": 0.0, "states_at_fermi_level_per_eV_per_atom": 0.27, "unenhanced_sommerfeld_coefficient_mJ_per_K2_per_mol_of_atoms": 0.63, "density_g_per_cm3": 4.19, "volume_Å3_per_atom": 28.54, "magnetic_order": "none", "dimensions_of_bonding": 3, "is_polar": true, "nearest_neighbours_Å": {"Ga–Si": 2.51, "In–Ga": 2.63, "In–Si": 2.64, "Sr–Ga": 3.28, "Sr–Si": 3.32}, "neighbours": {"Sr1": "2 Ga at 3.28 Å, 5 Si at 3.33 Å and 6 Sr (2 at 4.08 and 4 at 4.09 Å)", "Sr2": "5 Si (4 at 3.32 and 1 at 3.39 Å), 2 In at 3.38 Å and 4 Sr at 4.09 Å", "Sr3": "4 Ga at 3.46 Å, 4 In at 3.49 Å, 4 Si (2 at 3.56 and 2 at 3.79 Å) and 2 Sr at 4.08 Å", "In": "1 Ga at 2.63 Å, 2 Si at 2.64 Å and 6 Sr (2 at 3.38 and 4 at 3.49 Å)", "Ga": "2 Si at 2.51 Å, 1 In at 2.63 Å and 6 Sr (2 at 3.28 and 4 at 3.46 Å)", "Si1": "2 Ga at 2.51 Å (115° apart) and 7 Sr (4 at 3.33, 1 at 3.39 and 2 at 3.56 Å)", "Si2": "2 In at 2.64 Å (107° apart) and 7 Sr (4 at 3.32, 1 at 3.33 and 2 at 3.79 Å)"}, "lowest_mixture_of_other_formulas": [{"formula": "Sr3Ga2Si2", "space_group": "Immm", "share_of_atoms": 0.5, "formation_energy_eV_per_atom": -0.585, "structure_is_by_analogy": true}, {"formula": "SrSi", "space_group": "Cmcm", "share_of_atoms": 0.286, "formation_energy_eV_per_atom": -0.547, "structure_is_from": "the Materials Project"}, {"formula": "SrIn2", "space_group": "P6_3/mmc", "share_of_atoms": 0.214, "formation_energy_eV_per_atom": -0.621, "structure_is_from": "the Materials Project"}], "energy_above_that_mixture_meV_per_atom": 42}, "structure": {"cell": {"a": 4.25, "b": 4.832, "c": 19.46}, "sites": [["Sr", "2a", 0, 0, 0], ["Sr", "2a", 0, 0, 0.3702], ["Sr", "2b", 0, 0.5, 0.6788], ["In", "2b", 0, 0.5, 0.2488], ["Ga", "2b", 0, 0.5, 0.1136], ["Si", "2a", 0, 0, 0.5446], ["Si", "2a", 0, 0, 0.8291]], "relaxed_in": "r²SCAN", "before_relaxation": {"source": "a calculated one from the Open Quantum Materials Database", "space_group": "Imm2", "cell": {"a": 4.257, "b": 4.832, "c": 19.534}, "sites": [["Sr", "2a", 0, 0, 0], ["Sr", "2a", 0, 0, 0.3713], ["Sr", "2b", 0, 0.5, 0.6794], ["In", "2b", 0, 0.5, 0.2496], ["Ga", "2b", 0, 0.5, 0.1135], ["Si", "2a", 0, 0, 0.5438], ["Si", "2a", 0, 0, 0.831]]}}, "notes_on_the_results": {"notes": ["The formation energy is relative to fcc Sr (ferromagnetic in r²SCAN, unlike the real metal; the moments lower that metal by about 8 meV per Sr atom), tetragonal In, α-Ga and diamond Si.", "No moments survive from a start with parallel spins.", "Its electrons could fill whole bands, but these overlap the next by at least 1.54 eV."]}, "run_times": {"relaxation_and_ground_state": ["The learned potential PET-MAD, first guess at the structure, which DFT may not use (7 atoms): 14 s on 4 vCPUs (AMD EPYC).", "r²SCAN single point, 4 runs (7 atoms): from 8 s (160 k-points, light settings) to 30 s (480 k-points) on 4 vCPUs (AMD EPYC), summing to 72 s.", "r²SCAN relaxation (7 atoms, 240 k-points, 6 steps): 12 s on 16 vCPUs (AMD EPYC).", "r²SCAN single point with band energies (7 atoms, 243 k-points, bands at 186 k-points): 6 s on 16 vCPUs (AMD EPYC).", "Together these used 11 vCPU-minutes."]}}